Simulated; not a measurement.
{"formula": "Na2TlHgF8", "space_group": "P-1", "property": "effective masses", "method": {"name": "r²SCAN without spin–orbit coupling or phonons, as the bare bands' conductivity masses, averaged over each edge's carriers at 300 K", "program": "The DFT code and BoltzTraP2 26.3.1"}, "notes": ["A carrier's mass is the harmonic mean over directions.", "The distance to the next band is the least at one k-point, among the states within 0.1 eV of the edge.", "Spin–orbit coupling on its heavy atoms can change the masses markedly.", "The moments are held in their order, which a real crystal may have lost at 300 K. Another order, even of nearly the same energy, can halve or double a heavy mass.", "Values are capped at 50 mₑ. A heavier mass is only rough, and the interpolation's noise can make it far too light.", "The remaining notes are on the crystal's structure and ground state.", "r²SCAN can choose the wrong magnetic order, or give one to a crystal that really has none."], "caution": "Some of these results are doubtful; see the notes after them.", "structure": {"cell": {"a": 3.817, "b": 5.436, "c": 7.824, "alpha": 84.88, "beta": 89.66, "gamma": 86.32}, "sites": [["Na", "2i", 0.4992, 0.4996, 0.7545], ["Tl", "1a", 0, 0, 0], ["Hg", "1b", 0, 0, 0.5], ["F", "2i", 0.0257, 0.2553, 0.7794], ["F", "2i", 0.0375, 0.2211, 0.2694], ["F", "2i", 0.4398, 0.7584, 0.4806], ["F", "2i", 0.4872, 0.7664, 0.9729]], "relaxed_in": "r²SCAN", "starting_structure": "a calculated one from the Alexandria database"}, "values": {"electron_mass_mₑ": "over 50", "electron_masses_by_direction_mₑ": {"at 3° from a": 33, "at 6° from [01−1]": "over 50", "at 17° from [011]": "over 50"}, "electron_density_of_states_mass_mₑ": 25, "effective_density_of_conduction_states_at_300_K_per_cm3": 3.1e+21, "distance_to_the_next_conduction_band_of_its_spin_eV": 2.02, "hole_mass_mₑ": "over 50", "hole_masses_by_direction_mₑ": {"at 6° from the normal to the bc plane": 37, "at 22° from [01−1]": "over 50", "at 4° from [011]": "over 50"}, "hole_density_of_states_mass_mₑ": 21, "effective_density_of_valence_states_at_300_K_per_cm3": 2.4e+21, "distance_to_the_next_valence_band_of_its_spin_eV": 0.45}, "ground_state": {"method": "r²SCAN", "program": "dft", "energy_above_hull_meV_per_atom": 21, "magnetic_order": "antiferromagnetic", "kind_of_order_is_decided_in_this_method": false}, "notes_on_the_results": {"notes": ["Electrons: 33.4 mₑ at 3° from a, 160 at 6° from [01−1] and 1400 at 17° from [011], with a harmonic mean of 81. Their density-of-states mass, with all bands and valleys, is 24.9 mₑ. At the edge's own wavevector, the next band of its spin lies 3.01 eV higher. Among the states within 0.1 eV of the edge, that vertical distance falls to about 2.02 eV.", "Holes: 37.0 mₑ at 6° from the normal to the bc plane, 190 at 22° from [01−1] and 280 at 4° from [011], with a harmonic mean of 83. Their density-of-states mass, with all bands and valleys, is 20.9 mₑ. At the edge's own wavevector, the next band of its spin lies 0.56 eV lower. Among the states within 0.1 eV of the edge, that vertical distance falls to about 0.45 eV.", "The gap of these bands, 0.98 eV, is well under HSE06's, 2.25, so their edges may be other states than the real ones, or have other shapes.", "The magnetic cell is twice as large as the crystal's primitive cell. That folds the bands, so the next band can be the same one, brought from another wavevector.", "The remaining notes are on the crystal's structure and ground state.", "The magnetic order is undecided, since the lowest states are too close to rank with confidence.", "The gap depends on the order: in r²SCAN and on the same k-points, another state, with a net moment of 1.0 μB per formula unit, has a gap that is 0.12 eV narrower.", "At its size, the gap in r²SCAN is typically 20 to 40% too narrow, by our tests, and can be under half the real one."], "on_the_method": {"known_error": "We have no test on magnets or on bands as narrow as its electrons' and holes', whose masses depend strongly on the functional, and whose real carriers often hop as small polarons."}}, "run_times": {"this_property": ["r²SCAN single point with band energies, 5 runs (24 atoms, 120 k-points, spin-polarised): from 10 s (bands at 1 k-point) to 1.8 min (bands at 320 k-points) on 16 vCPUs, summing to 4.6 min.", "BoltzTraP2, band interpolation and Boltzmann transport (24 atoms, 6 bands, 90 irreducible k-points): 4 s on 4 vCPUs (AMD EPYC).", "Together these used 74 vCPU-minutes."]}}